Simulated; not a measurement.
{"formula": "Sc3Hf4ZrN8", "space_group": "R-3m", "property": "orbital make-up of the electronic states", "method": {"name": "r²SCAN, with Löwdin's projections of the states", "program": "our DFT code", "known_error": "In our tests on 61 crystals, our DFT code and VASP agreed within 0.05 eV on a centre and 1 point on a share nine times in ten, but another choice of orbitals often changes a share by 10 to 60% of itself, and typically moves a centre by 0.1 eV, or by 0.3 for an early metal's d and 0.7 for a metal's p."}, "notes": ["Our DFT code projects the states on free atoms' orbitals, made orthogonal by Löwdin's method, and our own script averages over energy, so counts and shares are approximate.", "A shell's centre is the mean energy of the middle 80% of its filled states, over all its element's atoms, and its marks are the means around their 10% and 90% points. Its count includes its share of the bonds, so a formally empty shell has one too.", "What a shell has below the lowest energy that is counted, as in the 2s bands of N, O and F, is left out, so its count can be short.", "Energies are from the Fermi level, and states are counted down to −12 eV. A shell may have gaps between its marks, so its centre is a mean and needn't be a level. Weight in a distant band can pull a mark far out, and the centre too.", "Densities of states are of both spins, and are converged to about 5%, except beside narrow peaks and in dips. Those at the Fermi level are averaged over about 0.1 eV, so beside a steep edge they take in its tail.", "The rest of the states lies in shells that aren't named, such as most elements' outer s, or in no orbital, as between the atoms. Most metals' empty p shells aren't projected on, so their neighbours' counts and shares take in part of that weight.", "The d shell of Sc is wide enough to take in part of the neighbours' states, so its weight in the filled states and at the Fermi level can be too high.", "These states are calculated without spin–orbit coupling, which would split Hf 5d."], "structure": {"cell": {"a": 6.394, "c": 15.667}, "sites": [["Sc", "9d", 0.5, 0, 0.5], ["Hf", "3a", 0, 0, 0], ["Hf", "9e", 0.5, 0, 0], ["Zr", "3b", 0, 0, 0.5], ["N", "6c", 0, 0, 0.2517], ["N", "18h", 0.1657, 0.8343, 0.0816]], "relaxed_in": "r²SCAN", "starting_structure": "a calculated one from the Alexandria database"}, "values": {"filled_shells": {"Sc 3d": {"electrons_per_atom": 1.6, "centre_eV": -4.14, "lower_mark_eV": -6.5, "upper_mark_eV": -0.6}, "Hf 5d": {"electrons_per_atom": 2.3, "centre_eV": -4.82, "lower_mark_eV": -7.0, "upper_mark_eV": -0.7}, "Zr 4d": {"electrons_per_atom": 2.5, "centre_eV": -4.31, "lower_mark_eV": -6.9, "upper_mark_eV": -0.5}, "N 2p": {"electrons_per_atom": 4.2, "centre_eV": -5.22, "lower_mark_eV": -6.9, "upper_mark_eV": -3.7}}, "states_at_the_fermi_level_per_eV_per_atom": 0.24, "mean_states_per_eV_per_atom_in_ranges_from_the_fermi_level": {"−1.5 to 0 eV": 0.17, "−0.3 to 0 eV": 0.23, "0 to 0.3 eV": 0.23, "0 to 1.5 eV": 0.33}, "shares_at_the_fermi_level_percent": {"Hf 5d": 39, "Sc 3d": 25, "N 2p": 17, "Zr 4d": 15, "the rest": 3}, "states_at_the_fermi_level_per_eV_per_atom_of_its_element": {"Sc 3d": 0.31, "Hf 5d": 0.37, "Zr 4d": 0.57, "N 2p": 0.083}}, "ground_state": {"method": "r²SCAN", "program": "our DFT code", "energy_above_hull_meV_per_atom": 10, "magnetic_order": "none"}, "notes_on_the_results": {"notes": ["Within 1.5 eV of the Fermi level the density of states, per eV and atom and averaged over about 0.1 eV, is highest (0.40) at +1.30 eV. Within 1.5 eV of the Fermi level it is lowest (0.097) at the lower end of that range."]}, "run_times": {"this_property": ["Our DFT code, r²SCAN single point with density of states (16 atoms, 7×7×7 k-mesh, 13×13×13 k-mesh for the density of states): 30 s on 16 vCPUs (AMD EPYC)."]}}